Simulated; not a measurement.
{"formula": "K4Sc3UTe8", "space_group": "R-3m", "property": "Bader charges", "method": {"name": "r²SCAN+rVV10, with Bader's analysis of the density", "program": "our DFT code", "known_error": "In our tests on over 100 crystals, our DFT code's and VASP's mean charges of an element differed by 0.01 e in the median, and by about 0.3 e at most, in perchlorates, where our DFT code's match a calculation with all the electrons."}, "notes": ["A Bader charge is not an oxidation state: in a salt it's usually smaller, and in an alloy it also counts how the atoms share the space.", "Our own script averages the atoms' charges, and gives any maximum of the density on a bond between two like atoms of a non-metal or metalloid to those atoms.", "The values leave out spin–orbit coupling.", "The remaining notes are on the crystal's structure and ground state.", "A partly filled 5f shell has several states in r²SCAN, and a calculation can end in one that is up to 0.1 eV per atom above the lowest, with another gap and another ranking of the magnetic orders.", "The ground state's moments on uranium are the spins alone, without the orbital moments that spin–orbit coupling brings. The real moments on uranium, and their order, may be quite different, or they may vanish.", "With spin–orbit coupling a gap in r²SCAN+rVV10 is usually too narrow, so it needn't be nearer the real one than the gap without.", "r²SCAN+rVV10 can choose the wrong magnetic order, or give one to a crystal that really has none."], "caution": "The crystal's structure or ground state is in some doubt; see the notes after the results.", "values": {"mean_charges_e": {"K": 0.78, "Sc": 1.72, "U": 1.71, "Te": -1.25}, "mean_basin_volumes_Å3": {"K": 22.2, "Sc": 12.3, "U": 23.6, "Te": 47.9}}, "structure": {"cell": {"a": 8.719, "c": 24.257}, "sites": [["K", "3a", 0, 0, 0], ["K", "9e", 0.5, 0, 0], ["Sc", "9d", 0.5, 0, 0.5], ["U", "3b", 0, 0, 0.5], ["Te", "6c", 0, 0, 0.2329], ["Te", "18h", 0.1588, 0.8412, 0.0978]], "relaxed_in": "r²SCAN+rVV10", "starting_structure": "a calculated one from the Alexandria database"}, "ground_state": {"method": "r²SCAN+rVV10", "program": "our DFT code", "energy_above_hull_meV_per_atom": 13, "magnetic_order": "ferromagnetic", "kind_of_order_is_decided_in_this_method": false}, "notes_on_the_results": {"notes": ["The remaining notes are on the crystal's structure and ground state.", "The magnetic order is undecided, since the lowest states are too close to rank with confidence.", "In r²SCAN+rVV10, a gap as narrow as this crystal's is often half the real one, or less."]}, "run_times": {"this_property": ["Our DFT code, r²SCAN+rVV10 single point with Bader charges (16 atoms, 98 k-points, spin-polarised): 8.4 min on 16 vCPUs (Intel Xeon)."]}}